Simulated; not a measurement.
{"formula": "MoTe2", "space_group": "P6_3/mmc", "property": "point defect", "of": {"defect": "Mo on Te's site"}, "method": {"name": "r²SCAN+rVV10 supercell at one k-point, searched from several starting structures in PBEsol, corrected for its size, and set against HSE06's band edges, with the energies of the states that are stable or nearly so from a larger supercell of 114 atoms", "program": "VASP 6.6.1, with our DFT code for the band edges and the permittivity, and pydefect 0.10.1 for the correction", "known_error": "This sort of defect wasn't checked systematically, but donors' levels deeper than 0.1 eV were 0.4 eV from measured ones on average, and anion vacancies' 0.6 eV; formation energies were 0.5 eV off for Schottky and Frenkel pairs, nearly all in halides, and a like calculation of neutral oxygen vacancies was 0.8 eV off; those tests had no larger supercell."}, "notes": ["Charges from +2 to −2 were calculated, in a supercell of 54 atoms whose images lie 10.6 Å apart. There, at one mean-value k-point, away from Γ, VASP relaxed 19 defect structures with PBEsol, and then, with r²SCAN+rVV10, the best at each charge that the defect held. A relaxation stops, often at its first step in the second functional, once it is predicted to gain under 4 meV more in the first or 8 meV in the second, and that gain is counted. One that runs out of steps may have up to 50 meV left. The size correction (after Kumagai and Oba) uses a static permittivity of 9 to 20 by axis.", "Where Mo has a partly filled d or f shell, its levels are less sure, since r²SCAN misplaces such a shell.", "The remaining notes are on the crystal's structure and ground state.", "Without spin–orbit coupling, a narrow gap in r²SCAN+rVV10 of a compound of Sb, Te, Hg or Tl can be too wide as well as too narrow."], "structure": {"cell": {"a": 3.542, "c": 14.18}, "sites": [["Mo", "2c", "1/3", "2/3", 0.25], ["Te", "4f", "1/3", "2/3", 0.6234]], "relaxed_in": "r²SCAN+rVV10", "starting_structure": "a measured one from the Crystallography Open Database"}, "values": {"host_band_gap_eV": 1.19, "stable_charges": [1, 0, -1], "transition_levels": [{"charges": "+1/0", "above_valence_band_eV": 0.51, "below_conduction_band_eV": 0.68}, {"charges": "0/-1", "above_valence_band_eV": 0.66, "below_conduction_band_eV": 0.53}], "formation_energy_with_fermi_level_at_valence_band_top_eV": {"+2": 4.3, "+1": 3.57, "0": 4.08, "-1": 4.74, "-2": 6.17}, "formation_energy_with_fermi_level_in_mid_gap_eV": 4.08, "growth_for_these_energies": {"favours_the_defect": "most", "chemical_potentials_from_elements_at_0_K_eV": {"Mo": -0.2, "Te": -0.36}, "in_equilibrium_with": ["solid Mo₃Te₄ from the Materials Project"]}, "opposite_growth": {"chemical_potentials_from_elements_at_0_K_eV": {"Mo": -0.92, "Te": 0.0}, "in_equilibrium_with": ["elemental Te"], "adds_to_formation_energy_eV": 1.08}, "unpaired_electrons": {"+1": 1, "0": 2, "-1": 1}, "capture_of_a_carrier": {"charge_before": -1, "captures": "hole", "zero_phonon_line_eV": 0.66, "relaxation_energy_eV": 0.14, "mean_phonon_energy_meV": 18, "huang_rhys_factor": 7.6, "classical_barrier_to_nonradiative_capture_eV": 0.51, "emission_peak_if_radiative_eV": 0.53, "emission_width_at_300_K_eV": 0.2}}, "ground_state": {"method": "r²SCAN+rVV10", "program": "our DFT code", "energy_above_hull_meV_per_atom": 0, "magnetic_order": "none"}, "notes_on_the_results": {"notes": ["Aligned by the mean electrostatic potential, HSE06's valence-band top lies 0.22 eV below r²SCAN+rVV10's, and its conduction-band bottom 0.11 eV above r²SCAN+rVV10's, whose gap is 0.86 eV with the supercell's settings. These values leave out spin–orbit coupling, which narrows the ground state's gap by 0.02 eV. Unless it is said below, a deep level stays put while those edges move, so its depth changes by that edge's shift.", "With r²SCAN+rVV10, VASP also relaxed the states that are stable or nearly so in a larger supercell, of 114 atoms whose images lie 15.4 Å apart, and corrected them likewise. That changed their energies by −0.13 eV at +1, −0.04 eV at 0, −0.11 eV at −1 and −0.17 eV at −2. The results include those changes, while the structures, the relaxation that follows a capture and any other state's energy are the first cell's. Counting from the valence-band top, the first cell alone gave (+1/0) at 0.42 eV; (0/−1) at 0.73 eV.", "At a charge of 0, with two unpaired electrons and 41% of the atoms' spin on one Mo, it has 3 Mo at 2.48 to 2.85 Å and 3 Te at 2.94 to 3.01 Å, where Te had 3 Mo at 2.72 Å, and lies 0.8 Å off the site. At a charge of −1, with one unpaired electron and 46% of the atoms' spin on one Mo, it has 3 Mo at 2.42 to 2.89 Å and 2 Te at 2.94 Å, where Te had 3 Mo at 2.72 Å, and lies 1.0 Å off the site. At a charge of +1, with one unpaired electron and 45% of the atoms' spin on one Mo, it has 3 Mo at 2.47 to 2.50 Å, where Te had 3 Mo at 2.72 Å.", "At a charge of −1 the defect can capture a hole from the valence-band top, which frees 0.66 eV. The atoms then move, by 3.1 amu^½ Å in mass-weighted distance, and give 0.14 eV to phonons, so the emission peaks at 0.53 eV. By the forces that set off that motion, the phonons' mean energy is 18 meV, and so the Huang–Rhys factor is 7.6. That makes the band 0.12 eV wide at half its height in the cold, and 0.20 eV at 300 K. The two states' parabolas cross 0.51 eV up, which is the classical barrier to capture without light. Any error in HSE06's gap passes into these energies. Stiff modes rule the phonons' mean energy, so the Huang–Rhys factor is a lower bound. In our tests in GaN, this method's emission peaks were 0.15 to 0.9 eV too low.", "At a charge of +2 and −2, where it isn't stable, the last carriers may be the band's own, which only so small a cell holds near the defect. The charge 0 is stable by only 0.08 eV, which is within this method's error, so it may not be stable at all. Each charge's spin was chosen in PBEsol, at a k-point that splits degenerate levels, so a higher one may be the true one. An electron that might trap itself beside it wasn't sought. Only the nearest neighbours are listed, so longer bonds may be left out."]}, "run_times": {"this_property": ["Our DFT code, r²SCAN single point, 2 runs (6 atoms): 9 s (363 k-points) and 11 s (98 k-points) on 4 vCPUs.", "Our DFT code, r²SCAN single point with band energies, 3 runs (6 atoms): from 5 s (243 k-points, bands at 14 k-points) to 10 s (243 k-points, bands at 91 k-points) on 4 vCPUs, summing to 21 s.", "Our DFT code, HSE06 single point with band energies (6 atoms, 128 k-points, bands at 3 k-points): 39 s on 16 vCPUs (AMD EPYC).", "Our DFT code, HSE06 single point (6 atoms, 128 k-points): 21 s on 16 vCPUs (AMD EPYC).", "Our DFT code, r²SCAN DFPT Γ-point phonons, permittivity and Born charges with their ground state (6 atoms, 243 k-points, 243-point k-mesh for the density and further k-points of its own for the field's response): 24 s on 16 vCPUs (AMD EPYC).", "pydefect, finite-size charge corrections, 25 runs: 2 to 4 s each on 4 vCPUs, summing to 66 s.", "Its runs, timed or not, include those on the perfect crystal, and any on an element, but not those behind its hull of competing phases."]}}